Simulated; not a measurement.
{"formula": "Ca3In2Ga", "space_group": "P-3m1", "property": "relaxed structure and formation energy", "method": {"name": "r²SCAN", "program": "dft", "known_error": "On alloys and other crystals with few anions or none in our tests, it missed measured formation enthalpies by 0.05 eV per atom and volumes by 1.5% on average. Its competing phases and elements may have used any of our builds. Put on one zero, their energies agreed within 0.13 meV per atom in nine of ten, but about one magnetic run in fifty ended in another state."}, "notes": ["A learned potential took the relaxation's first steps, and DFT finished it. No distortion of lower symmetry was looked for, except any that an order of spins or orbitals brings, so the crystal may be unstable against one.", "The hull is built from a list of measured and predicted phases of these elements, in the same method. Most of those were relaxed by a learned potential and then loosely by DFT, which in a few left the potential's cell as it was.", "The states at the Fermi level are averaged over about 0.1 eV.", "A label such as Ca1 counts that element's sites, in the structure's order.", "The formation energy is relative to fcc Ca, tetragonal In and α-Ga.", "Our list of phases has no other structure of this formula, so none was compared."], "values": {"formation_energy_eV_per_atom": -0.534, "energy_above_hull_meV_per_atom": 35, "cohesive_energy_eV_per_atom": 2.85, "band_gap_eV": 0.0, "states_at_fermi_level_per_eV_per_atom": 0.42, "unenhanced_sommerfeld_coefficient_mJ_per_K2_per_mol_of_atoms": 1.0, "density_g_per_cm3": 4.31, "volume_Å3_per_atom": 26.94, "magnetic_order": "none", "dimensions_of_bonding": 3, "is_polar": false, "nearest_neighbours_Å": {"Ca–Ga": 3.24, "Ca–In": 3.25}, "neighbours": {"Ca1": "6 In at 3.25 Å, 2 Ga at 3.28 Å and 6 Ca at 3.82 Å", "Ca2": "3 Ga at 3.24 Å, 5 In (1 at 3.25, 1 at 3.30 and 3 at 3.32 Å) and 6 Ca (3 at 3.69 and 3 at 3.82 Å)", "In": "8 Ca (4 at 3.25, 1 at 3.30 and 3 at 3.32 Å) and 3 In at 3.71 Å", "Ga": "8 Ca (6 at 3.24 and 2 at 3.28 Å) [cube]"}, "shortest_distances_of_other_pairs_Å": {"In–Ga": 3.81}, "lowest_mixture_of_other_formulas": [{"formula": "CaIn", "space_group": "I4/mmm", "share_of_atoms": 0.667, "formation_energy_eV_per_atom": -0.586, "structure_is_from": "the Materials Project"}, {"formula": "CaGa", "space_group": "Cmcm", "share_of_atoms": 0.333, "formation_energy_eV_per_atom": -0.534, "structure_is_from": "the Materials Project"}], "energy_above_that_mixture_meV_per_atom": 35}, "structure": {"cell": {"a": 5.338, "c": 6.551}, "sites": [["Ca", "1a", 0, 0, 0], ["Ca", "2d", "1/3", "2/3", 0.3453], ["In", "2d", "1/3", "2/3", 0.8419], ["Ga", "1b", 0, 0, 0.5]], "relaxed_in": "r²SCAN", "before_relaxation": {"source": "a calculated one from the Alexandria database", "space_group": "P-3m1", "cell": {"a": 5.37, "c": 6.591}, "sites": [["Ca", "1a", 0, 0, 0], ["Ca", "2d", "1/3", "2/3", 0.3443], ["In", "2d", "1/3", "2/3", 0.84], ["Ga", "1b", 0, 0, 0.5]]}}, "notes_on_the_results": {"notes": ["No lower state came from starting with parallel or opposed spins."]}, "run_times": {"relaxation_and_ground_state": ["The learned potential PET-MAD, first guess at the structure, which DFT may not use (6 atoms): 12 s on 4 vCPUs (Intel Xeon).", "r²SCAN single point, 6 runs: from 8 s (6 atoms, 288 k-points, light settings) to 21 s (12 atoms, 144 k-points, spin-polarised, light settings) on 4 vCPUs (AMD EPYC), summing to 76 s.", "r²SCAN single point, 2 runs (12 atoms, 144 k-points, spin-polarised, light settings): 14 s each on 16 vCPUs (AMD EPYC).", "r²SCAN relaxation (6 atoms, 288 k-points, 3 steps): 10 s on 4 vCPUs (AMD EPYC).", "r²SCAN single point with band energies (6 atoms, 288 k-points, bands at 131 k-points): 21 s on 4 vCPUs (AMD EPYC).", "Together these used 15 vCPU-minutes."]}}